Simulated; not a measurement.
{"formula": "CaIrSn2", "space_group": "Cmcm", "property": "Bader charges", "method": {"name": "r²SCAN, with Bader's analysis of the density", "program": "our DFT code", "known_error": "In our tests on over 100 crystals, our DFT code's and VASP's mean charges of an element differed by 0.01 e in the median, and by about 0.3 e at most, in perchlorates, where our DFT code's match a calculation with all the electrons."}, "notes": ["A Bader charge is not an oxidation state: in a salt it's usually smaller, and in an alloy it also counts how the atoms share the space.", "Our own script averages the atoms' charges, and gives any maximum of the density on a bond between two like atoms of a non-metal or metalloid to those atoms.", "Electrons between the atoms, as in an electride, count as an atom's unless the density has a maximum there.", "The values leave out spin–orbit coupling."], "structure": {"cell": {"a": 4.325, "b": 10.876, "c": 7.566}, "sites": [["Ca", "4c", 0, 0.0673, 0.25], ["Ir", "4c", 0, 0.7884, 0.25], ["Sn", "8f", 0, 0.3549, 0.0467]], "relaxed_in": "r²SCAN", "starting_structure": "a calculated one from the Materials Project"}, "values": {"mean_charges_e": {"Ca": 1.39, "Ir": -1.58, "Sn": 0.1}, "mean_basin_volumes_Å3": {"Ca": 13.9, "Ir": 26.4, "Sn": 24.4}}, "ground_state": {"method": "r²SCAN", "program": "our DFT code", "energy_above_hull_meV_per_atom": 0, "magnetic_order": "none"}, "run_times": {"this_property": ["Our DFT code, r²SCAN single point with Bader charges (8 atoms, 540 k-points): 14 s on 4 vCPUs (AMD EPYC)."]}}